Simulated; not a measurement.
{"formula": "CuBSe2", "space_group": "I-42d", "property": "point defect", "of": {"defect": "Be on B's site"}, "method": {"name": "HSE06 supercell at one k-point, with the atoms held where r²SCAN left them after a search in PBEsol, and corrected for its size", "program": "VASP 6.6.1, with our DFT code for the band gap and the permittivities, our DFT code for the step to the valence-band top, and pydefect 0.10.1 for the correction", "known_error": "Only two deep acceptors' levels were checked, which were 0.06 and 0.13 eV deeper than measured. Any check of this hybrid's levels against measurement, here or in the notes, used r²SCAN's step from the supercell's highest filled level to the valence-band top. None was repeated with the hybrid's own step, which is used here. That step is calculated in our DFT code, and is taken to be the same in VASP."}, "notes": ["Charges from +1 to −1 were calculated, in a supercell of 48 atoms whose images lie 9.7 Å apart. There, at one mean-value k-point, away from Γ, VASP relaxed six defect structures with PBEsol, and then, with r²SCAN, the best at each charge that the defect held. A relaxation stops, often at its first step in the second functional, once it is predicted to gain under 4 meV more in the first or 8 meV in the second, and that gain is counted. One that runs out of steps may have up to 50 meV left. The size correction (after Kumagai and Oba) uses a static permittivity of 9.9.", "Only the nearest neighbours are listed, so longer bonds may be left out.", "A shallow level's depth isn't the hybrid's own, since the model takes its mass and permittivity from the study in r²SCAN.", "The remaining notes are on the crystal's structure and ground state.", "r²SCAN puts Cu's and Ag's filled d levels too high, so such a compound's gap is typically 0.6 to 1.1 eV too narrow, and can close."], "structure": {"cell": {"a": 5.287, "c": 9.67}, "sites": [["Cu", "4a", 0, 0, 0], ["B", "4b", 0, 0, 0.5], ["Se", "8d", 0.2963, 0.25, 0.125]], "relaxed_in": "r²SCAN", "starting_structure": "a calculated one from the Materials Project"}, "values": {"host_band_gap_eV": 2.39, "stable_charges": [0, -1], "transition_levels": [{"charges": "0/-1", "above_valence_band_eV": 0.07, "below_conduction_band_eV": 2.33, "kind": "shallow acceptor"}]}, "ground_state": {"method": "r²SCAN", "program": "our DFT code", "energy_above_hull_meV_per_atom": 42, "magnetic_order": "none"}, "notes_on_the_results": {"notes": ["VASP then ran HSE06 on two of the defect's structures and on the perfect cell, with the atoms held. Those are the states that were stable in r²SCAN or might become so, and the hybrid hasn't tested any other charge. The valence-band top is the perfect cell's highest level, moved by HSE06's own step from its k-point to the true top, and the gap of 2.4 eV is HSE06's by our DFT code. The step from the perfect cell's highest filled level to the valence-band top is 0.47 eV, by two HSE06 runs in our DFT code on r²SCAN's structures: the perfect supercell at its one k-point, and the crystal's own cell on a k-mesh. Having only one k-point shifts that level, usually downwards through the exact exchange, and counting the step from it cancels that error.", "As the Fermi level rises through the gap, the defect's charge goes from 0 to −1. (0/−1) is shallow: no deeper state of its hole was found, and a hydrogen-like model with a calculated band mass of 0.47 free-electron masses binds it by roughly 0.065 eV. No positive state was found to be stable in the gap.", "Counting from the valence-band top, the study from r²SCAN's energies, in the same gap, has (0/−1) shallow, about 0.065 eV from the valence-band top by a hydrogen-like model.", "At a charge of −1, it has 4 Se at 2.19 Å, where B had 4 Se at 2.09 Å."]}, "run_times": {"this_property": ["Our DFT code, r²SCAN single point (8 atoms, 75 k-points): 4 s on 4 vCPUs (AMD EPYC).", "Our DFT code, HSE06 single point with band energies (8 atoms, 75 k-points, bands at 2 k-points): 17 s on 16 vCPUs (AMD EPYC).", "Our DFT code, r²SCAN single point with band energies (8 atoms, 147 k-points, bands at 4 k-points): 13 s on 4 vCPUs (AMD EPYC).", "Our DFT code, r²SCAN DFPT Γ-point phonons, permittivity and Born charges with their ground state (8 atoms, 5×5×5 k-mesh, 5×5×5 k-mesh for the density and further k-points of its own for the field's response): 31 s on 16 vCPUs (Intel Xeon).", "pydefect, finite-size charge corrections, 7 runs: 2 s each on 4 vCPUs (Intel Xeon), summing to 14 s.", "Our DFT code, HSE06 single point of the perfect supercell for the step to the valence-band top (48 atoms, 1 k-point): 12 s on 16 vCPUs (Intel Xeon).", "Our DFT code, HSE06 single point with band edges for the step to the valence-band top (8 atoms, 180 k-points): 16 s on 16 vCPUs (Intel Xeon).", "Its runs, timed or not, include those on the perfect crystal, and the semilocal search for the defect's structures."]}}